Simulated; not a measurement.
{"formula": "TlPuSe4", "space_group": "P4/nbm", "property": "electric field gradients and quadrupole couplings", "method": {"name": "r²SCAN+rVV10", "program": "dft", "known_error": "In our tests on 74 crystals, none a known magnet or with a U, 83 quadrupole couplings lay typically 10% from the measured ones, but small ones can be far off, and in four salts with nearly degenerate d orbitals Fe's Mössbauer splittings were mostly 1.6 to 3 times too large."}, "notes": ["The gradients are for atoms at rest. Vzz is the tensor's principal value of largest size.", "Spin–orbit coupling is left out, which can move the gradients at and beside Tl and Pu. In our tests it moved some heavy elements' by next to nothing, and Bi's in Bi₂Se₃ by over half.", "We haven't compared a gradient at Tl with measurement, so the known error doesn't cover it.", "The gradients are those of the magnetic state, whose order, uneven filling of the orbitals or slight distortion can give a site a gradient or an asymmetry that the structure's symmetry forbids. Where it makes a site's atoms differ, the largest is given.", "The remaining notes are on the crystal's structure and ground state.", "A partly filled 5f shell has several states in r²SCAN, and a calculation can end in one that is up to 0.1 eV per atom above the lowest, with another gap and another ranking of the magnetic orders.", "r²SCAN puts the filled 5f levels of plutonium too high and the empty ones too low, so the real gap may be much wider than r²SCAN's.", "The ground state's band edges weren't searched for again with spin–orbit coupling, so its gap with that may be too wide. The ground state's two gaps alone don't show whether spin–orbit coupling has inverted the bands.", "With spin–orbit coupling a gap in r²SCAN+rVV10 is usually too narrow, unless the bands are inverted, so it needn't be nearer the real one than the gap without.", "r²SCAN+rVV10 can choose the wrong magnetic order, or give one to a crystal that really has none."], "caution": "The crystal's structure or ground state is in some doubt; see the notes after the results.", "values": {"sites": {"Tl": {"Vzz_1e21_V_per_m2": -4.7, "asymmetry": 0.03}, "Pu": {"Vzz_1e21_V_per_m2": null}, "Se": {"Vzz_1e21_V_per_m2": 50.6, "asymmetry": 0.09, "Vzz_axis": "at right angles to c (towards a neighbouring Se)"}}}, "structure": {"origin_choice": 2, "cell": {"a": 6.286, "c": 8.224}, "sites": [["Tl", "2a", 0.25, 0.25, 0], ["Pu", "2b", 0.25, 0.25, 0.5], ["Se", "8m", 0.1151, 0.8849, 0.2882]], "relaxed_in": "r²SCAN+rVV10", "starting_structure": "a calculated one from the Alexandria database"}, "ground_state": {"method": "r²SCAN+rVV10", "program": "dft", "energy_above_hull_meV_per_atom": 21, "magnetic_order": "antiferromagnetic", "kind_of_order_is_decided_in_this_method": false}, "notes_on_the_results": {"notes": ["In 10²¹ V/m², Vzz comes out as +36.7 (asymmetry 0.01) at Pu. That isn't given as a value, since the f shell may be partly filled, and this calculation can't be relied on for which of its orbitals are filled.", "Among the atoms of Se, Vzz lies along 4 different directions.", "By Löwdin's projections, Se's p orbital along the axis of Vzz holds 1.04 electrons, and the two across it 1.61 each on average. These counts move charge from anions to cations, so they compare only between sites with like neighbours, and to about 0.03 electron. In our tests such counts followed large changes of a gradient, but not always those of about 10%.", "The remaining notes are on the crystal's structure and ground state.", "The ground state's moments on plutonium are the spins alone, without the orbital moments that spin–orbit coupling brings. The real moments on plutonium, and their order, may be quite different, or they may vanish.", "The magnetic order is undecided, since the states that were compared may fill their orbitals differently."]}, "run_times": {"this_property": ["r²SCAN+rVV10 single point with electric field gradients (24 atoms, 72 k-points, spin-polarised): 59 s on 16 vCPUs (AMD EPYC).", "r²SCAN+rVV10 single point (24 atoms, 72 k-points, spin-polarised): 2.7 min on 16 vCPUs (Intel Xeon).", "Together these used 59 vCPU-minutes."]}}